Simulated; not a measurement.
{"formula": "Zr5Sb3", "space_group": "Pnma", "property": "surface energy and work function", "of": {"face": "(0 1 0)", "termination": "Sb, with Zr at 0.42 Å beneath it as cut"}, "method": {"name": "r²SCAN on a slab", "program": "dft", "known_error": "In our r²SCAN tests, work functions were 0.2 eV too low on average and up to 0.7 (37 faces of 16 crystals), and five elements' mean surface energies within 21% of measurement; compounds' are untested."}, "notes": ["The surface stress is rough: in our test on one face of a metal, it went from 0.8 to 1.9 N/m with the mesh and the thickness.", "The cut parts a slightly buckled plane of atoms, and a face that ends in the whole plane can have very different values.", "The cut breaks 24.2 Zr–Sb (2.85 to 3.15 Å) and 12.1 Zr–Zr (3.40 to 3.66 Å) bonds per nm², for the two new faces together.", "The slab is bare and stoichiometric. A learned potential (PET-OMat) chose its cut and starting positions, from which r²SCAN relaxed it. A reconstruction may have been missed, and no other thickness was tried.", "The values leave out spin–orbit coupling."], "values": {"surface_energy_J_per_m2": 1.02, "work_function_eV": 4.05, "tensile_surface_stress_averaged_over_directions_N_per_m": 1.6, "outer_atoms_move_out_from_slab_middle_A": {"Sb": -0.13}}, "structure": {"cell": {"a": 10.848, "b": 8.837, "c": 7.609}, "sites": [["Zr", "4c", 0.0037, 0.25, 0.0276], ["Zr", "4c", 0.2342, 0.25, 0.3187], ["Zr", "4c", 0.2892, 0.25, 0.8297], ["Zr", "8d", 0.0539, 0.0558, 0.6996], ["Sb", "4c", 0.4761, 0.25, 0.0893], ["Sb", "8d", 0.1779, 0.5084, 0.0664]], "relaxed_in": "r²SCAN", "starting_structure": "a calculated one from the Materials Project", "slab": {"atoms": 64, "thickness_A": 17.7, "surface_cell": {"a": 7.61, "b": 10.85, "gamma": 90.0}}}, "ground_state": {"method": "r²SCAN", "program": "dft", "energy_above_hull_meV_per_atom": 12, "magnetic_order": "none"}, "run_times": {"this_property": ["The learned potential PET-OMat, first guess at the structure, which DFT may not use (32 atoms): 6 s on 4 vCPUs (AMD EPYC).", "The learned potential PET-OMat, screening and relaxations of candidate slabs, 4 runs: from 64 s (at most 112 atoms, 1 face) to 4.2 min (at most 112 atoms, 12 faces) on 16 vCPUs (AMD EPYC), summing to 8.9 min.", "r²SCAN relaxation in a fixed cell, 5 runs (cell with vacuum): from 55 s (32 atoms, 25 k-points, 7 steps) to 4.5 min (64 atoms, 20 k-points, 6 steps) on 16 vCPUs (AMD EPYC), summing to 12 min.", "r²SCAN single point, 8 runs: from 51 s (32 atoms, 315 k-points) to 2.7 min (64 atoms, 35 k-points, cell with vacuum) on 16 vCPUs (AMD EPYC), summing to 11 min.", "Together these used 8.5 vCPU-hours.", "These runs were for 5 cuts of its faces together."]}}